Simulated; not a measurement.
{"formula": "Rb2CoMnSe4", "space_group": "Fddd", "property": "band gap", "method": {"name": "HSE06, without phonons or spin–orbit coupling", "program": "dft", "known_error": "In our tests on 44 magnetic insulators of 3d metals, HSE06 missed the measured gap, mostly an edge of absorption, by 0.7 eV on average, and was usually too wide."}, "notes": ["The least direct gap is taken within one spin.", "HSE06's band edges were sought on its k-mesh, at points where the ground state's bands lie at or near their edges, and where its own levels pointed to a narrower gap. So a place that symmetry doesn't fix is usually taken from those bands, and is only rough.", "HSE06 can open a false gap in a magnetic chalcogenide, pnictide or intermetallic compound of V, Cr, Fe, Co or Ni that is really a metal, or make a real gap far too wide: in one of our tests three times the measured one.", "Coordinates of k are in the reciprocal axes of the conventional cell.", "The remaining notes are on the crystal's structure and ground state.", "Without a U, r²SCAN+rVV10 can turn an insulating sulfide or selenide with moments into a metal, as r²SCAN did GaV₄S₈ in our tests, though most such metals had no gap in HSE06 either.", "r²SCAN+rVV10 can give a metal moments that are too large, or that the real one lacks, and can choose the wrong order."], "values": {"band_gap_eV": 0.26, "gap_type": "indirect", "valence_top_at": "near k = (0.46, 0.47, 0)", "conduction_bottom_at": "Γ", "least_direct_gap_eV": 0.38, "least_direct_gap_at": "near k = (0.43, 0.41, 0.06)"}, "structure": {"origin_choice": 2, "cell": {"a": 5.626, "b": 13.625, "c": 23.826}, "sites": [["Rb", "16g", 0.125, 0.125, 0.4455], ["Co", "8a", 0.125, 0.125, 0.125], ["Mn", "8b", 0.125, 0.125, 0.625], ["Se", "32h", 0.1305, 0.2762, 0.9305]], "relaxed_in": "r²SCAN+rVV10", "starting_structure": "a calculated one from the Alexandria database"}, "ground_state": {"method": "r²SCAN+rVV10", "program": "dft", "energy_above_hull_meV_per_atom": 35, "band_gap_eV": 0.0, "magnetic_order": "ferrimagnetic", "kind_of_order_is_decided_in_this_method": false}, "notes_on_the_results": {"notes": ["Both edges belong to the spin of the negative moments."]}, "run_times": {"this_property": ["HSE06 single point with band energies, 6 runs (16 atoms, 40 k-points, spin-polarised): from 46 s (bands at 3 k-points) to 61 s (bands at 17 k-points) on 32 vCPUs (AMD EPYC), summing to 5.5 min.", "PBEsol+U single point, 2 runs (16 atoms, 9 k-points, spin-polarised): 6 to 8 s each on 4 vCPUs (AMD EPYC).", "PBEsol+U search for the lowest filling of the orbitals (16 atoms, 9 k-points, spin-polarised, light settings): 29 s on 4 vCPUs (AMD EPYC).", "Together these used 3.0 vCPU-hours."]}}